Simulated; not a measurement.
{"formula": "KCdAsO4", "space_group": "R-3", "property": "electric field gradients and quadrupole couplings", "method": {"name": "r²SCAN", "program": "dft", "known_error": "In our tests on 74 crystals, 83 quadrupole couplings of various elements lay typically 10% from the measured ones, and within 25% four times in five, though small ones can be far off."}, "notes": ["The gradients are for atoms at rest. Vzz is the tensor's principal value of largest size. A coupling is the size of eQVzz/h, for the isotope's tabulated quadrupole moment Q (Stone, IAEA, INDC(NDS)-0833, 2021). A site's number counts its element's sites in the structure's order.", "The remaining notes are on the crystal's structure and ground state.", "The gap in r²SCAN is typically 20 to 30% too narrow, by our tests."], "values": {"sites": {"K": {"Vzz_1e21_V_per_m2": -2.96, "asymmetry": 0.0, "isotope": "39K", "quadrupole_coupling_size_MHz": 4.32, "highest_NQR_line_MHz": 2.16}, "Cd": {"Vzz_1e21_V_per_m2": -1.21, "asymmetry": 0.0}, "As": {"Vzz_1e21_V_per_m2": -6.18, "asymmetry": 0.0, "Vzz_axis": "along c (towards a neighbouring O)", "isotope": "75As", "quadrupole_coupling_size_MHz": 46.5, "highest_NQR_line_MHz": 23.2}, "O1": {"Vzz_1e21_V_per_m2": 13.0, "asymmetry": 0.0, "isotope": "17O", "quadrupole_coupling_size_MHz": 8.02, "highest_NQR_line_MHz": 2.41}, "O2": {"Vzz_1e21_V_per_m2": 12.9, "asymmetry": 0.27, "isotope": "17O", "quadrupole_coupling_size_MHz": 7.99, "highest_NQR_line_MHz": 2.36}}}, "structure": {"cell": {"a": 5.332, "c": 29.068}, "sites": [["K", "6c", 0, 0, 0.2118], ["Cd", "6c", 0, 0, 0.3395], ["As", "6c", 0, 0, 0.065], ["O", "6c", 0, 0, 0.1223], ["O", "18f", 0.0201, 0.375, 0.6208]], "relaxed_in": "r²SCAN", "starting_structure": "a calculated one from the Open Quantum Materials Database"}, "ground_state": {"method": "r²SCAN", "program": "dft", "energy_above_hull_meV_per_atom": 0, "magnetic_order": "none"}, "notes_on_the_results": {"notes": ["By Löwdin's projections, As's p orbital along the axis of Vzz holds 0.68 electrons, and the two across it 0.68 each on average. These counts move charge from anions to cations, so they compare only between sites with like neighbours, and to about 0.03 electron. In our tests an imbalance of under 0.2 electron followed the gradient poorly."]}, "run_times": {"this_property": ["r²SCAN single point with electric field gradients (14 atoms, 196 k-points): 26 s on 4 vCPUs (Intel Xeon).", "r²SCAN single point (14 atoms, 196 k-points): 38 s on 4 vCPUs (Intel Xeon).", "Together these used 4.3 vCPU-minutes."]}}